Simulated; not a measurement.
{"formula": "NiZnGe", "space_group": "F-43m", "property": "relaxed structure and formation energy", "method": {"name": "r²SCAN", "program": "dft", "known_error": "On alloys and other crystals with few anions or none in our tests, it missed measured formation enthalpies by 0.05 eV per atom and volumes by 1.5% on average. Its competing phases and elements may have used any of our builds. Put on one zero, their energies agreed within 0.13 meV per atom in nine of ten, but about one magnetic run in fifty ended in another state."}, "notes": ["A learned potential took the relaxation's first steps, and DFT finished it. No distortion of lower symmetry was looked for, except any that an order of spins or orbitals brings, so the crystal may be unstable against one.", "The hull is built from a list of measured and predicted phases of these elements, in the same method. Most of those were relaxed by a learned potential and then loosely by DFT, which in a few left the potential's cell as it was.", "In our tests the cohesive energies of 22 transition metals missed by 0.4 eV per atom on average, and a compound carries its elements' errors in proportion.", "The states at the Fermi level are averaged over about 0.1 eV.", "The formation energy is relative to ferromagnetic fcc Ni, hcp Zn and diamond Ge."], "values": {"formation_energy_eV_per_atom": -0.161, "energy_above_hull_meV_per_atom": 49, "cohesive_energy_eV_per_atom": 3.5, "band_gap_eV": 0.0, "states_at_fermi_level_per_eV_per_atom": 0.42, "unenhanced_sommerfeld_coefficient_mJ_per_K2_per_mol_of_atoms": 0.98, "density_g_per_cm3": 7.47, "volume_Å3_per_atom": 14.57, "magnetic_order": "none", "dimensions_of_bonding": 3, "is_polar": false, "nearest_neighbours_Å": {"Ni–Ge": 2.42, "Ni–Zn": 2.42}, "neighbours": {"Ni": "4 Zn at 2.42 Å and 4 Ge at 2.42 Å", "Zn": "4 Ni at 2.42 Å and 6 Ge at 2.80 Å", "Ge": "4 Ni at 2.42 Å and 6 Zn at 2.80 Å"}, "shortest_distances_of_other_pairs_Å": {"Ni–Ni": 3.95, "Zn–Zn": 3.95, "Ge–Ge": 3.95}, "lowest_mixture_of_other_formulas": [{"formula": "NiGe", "space_group": "Pnma", "share_of_atoms": 0.545, "formation_energy_eV_per_atom": -0.263, "structure_is_from": "the Materials Project"}, {"formula": "Ni2Zn11", "space_group": "I-43m", "share_of_atoms": 0.394, "formation_energy_eV_per_atom": -0.168, "structure_is_from": "the Materials Project"}, {"formula": "Ge", "share_of_atoms": 0.061}], "energy_above_that_mixture_meV_per_atom": 49}, "structure": {"cell": {"a": 5.592}, "sites": [["Ni", "4a", 0, 0, 0], ["Zn", "4c", 0.25, 0.25, 0.25], ["Ge", "4d", 0.75, 0.75, 0.75]], "relaxed_in": "r²SCAN", "before_relaxation": {"source": "a calculated one from the Open Quantum Materials Database", "space_group": "F-43m", "cell": {"a": 5.667}, "sites": [["Ni", "4a", 0, 0, 0], ["Zn", "4c", 0.25, 0.25, 0.25], ["Ge", "4d", 0.75, 0.75, 0.75]]}}, "notes_on_the_results": {"notes": ["Another structure of this formula, one built by analogy with a form of MgNiGe, in space group Pnma, lies 29 meV per atom below the crystal. That structure has a formation energy of −0.190 eV per atom and 14.2 Å³ per atom, and is listed with 12 atoms in its primitive cell. On its own mesh of k-points, that structure's gap is zero in r²SCAN.", "No lower state came from starting with parallel spins."]}, "run_times": {"relaxation_and_ground_state": ["The learned potential PET-OMat, first guess at the structure, which DFT may not use (3 atoms): 8 s on 4 vCPUs (AMD EPYC).", "r²SCAN single point, 4 runs (3 atoms): from 6 s (9×9×9 k-mesh, light settings) to 8 s (9×9×9 k-mesh, spin-polarised, light settings) on 4 vCPUs (Intel Xeon), summing to 28 s.", "r²SCAN relaxation, 2 runs (3 atoms): 9 s (1,024 k-points, 5 steps) and 22 s (17×17×17 k-mesh, 4 steps) on 4 vCPUs (Intel Xeon).", "r²SCAN single point with band energies (3 atoms, 1,024 k-points, bands at 177 k-points): 11 s on 4 vCPUs (Intel Xeon).", "Together these used 5.2 vCPU-minutes."]}}